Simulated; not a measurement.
{"formula": "CaMoO4", "space_group": "I4_1/a", "property": "the optical frequencies, with the atoms that move in each", "method": {"name": "lattice dynamics at Γ, starting from the crystal as relaxed in r²SCAN+rVV10", "program": "our DFT code", "run_in": "r²SCAN+rVV10", "as_run": ["Our DFT code calculated the vibrations at Γ from displacements in r²SCAN+rVV10, for the relaxed crystal."], "in_general": "The harmonic frequencies at the zone centre of the primitive cell are calculated in the ground state's own method and magnetic order, for a metal or an insulator. They leave out the longitudinal shift, anharmonicity and the rest of the zone, so they can't show that a crystal is stable. Against 15 or more crystals' measurements, r²SCAN's and HSE06's highest frequency was typically 2 or 3% off, more if soft. Our DFT code gives the force constants, or VASP the forces on displaced atoms, from which our own scripts take them. The scripts impose the crystal's symmetry and the acoustic sum rule, and find the modes."}, "notes": ["Our DFT code calculated the vibrations at Γ from displacements in r²SCAN+rVV10, for the relaxed crystal."], "values": {"lowest_optical_vibration_at_Γ_in_cm⁻¹": 113, "highest_vibration_at_Γ_without_the_longitudinal_shift_in_cm⁻¹": 897}, "structure": {"origin_choice": 2, "cell": {"a": 5.203, "c": 11.302}, "sites": [["Ca", "4a", 0, 0.25, 0.125], ["Mo", "4b", 0, 0.25, 0.625], ["O", "16f", 0.1527, 0.0075, 0.7104]], "relaxed_in": "r²SCAN+rVV10", "starting_structure": "a measured one from the Crystallography Open Database"}, "notes_on_the_results": {"notes": ["Optical vibrations at Γ in cm⁻¹, each with the element that has the largest share of its kinetic energy: 113 (72% Mo), 150 (×2, 95% O), 151 (×2, 62% Mo), 199 (59% Ca), 199 (×2, 83% Ca), 214 (×2, 75% Ca), 218 (100% O), 227 (91% Ca), 248 (77% O), 267 (100% O), 283 (×2, 87% O), 320 (×2, 86% O), 325 (100% O), 335 (95% O), 401 (96% O), 411 (×2, 94% O), 436 (100% O), 436 (95% O), 779 (83% O), 800 (×2, 78% O), 801 (×2, 80% O), 851 (78% O), 894 (100% O), 897 (100% O). In a polar crystal these are the transverse frequencies.", "Each element's frequency in cm⁻¹, if one of its atoms moved in every primitive cell, all in step, with the other atoms held, as a root mean square over sites and directions: Ca 207, Mo 394 and O 513. The root mean square of all the frequencies at Γ, with the three acoustic ones as zero, is 457 cm⁻¹."]}, "run_times": {"this_calculation": ["Our DFT code, r²SCAN+rVV10 finite-difference Γ-point phonons with their ground state (12 atoms, 75 k-points): 7.4 min on 16 vCPUs (Intel Xeon)."]}}